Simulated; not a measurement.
{"formula": "Ba2NiIr3Sn4", "space_group": "P-4m2", "property": "Mössbauer parameters", "of": {"nucleus": "119Sn"}, "method": {"name": "r²SCAN", "program": "dft", "known_error": "In our tests its isomer shifts missed 27 measured ones by 0.12 mm/s on average, and its splittings were typically a quarter off, and too large for tin(II)."}, "notes": ["The parameters are for atoms at rest. Velocities are for the γ ray of 23.87 keV. The splitting has the sign of eQVzz, for the excited level's tabulated quadrupole moment Q of −132 mb (Stone, IAEA, INDC(NDS)-0833, 2021). A site's number counts its element's sites in the structure's order.", "The isomer shift is against CaSnO₃ or SnO₂, from the density at the nucleus by a straight line that is fitted to the measured shifts of 27 sites. How well it ranks similar crystals hasn't been tested.", "Spin–orbit coupling is left out, which can move the gradients at and beside Ir and Sn. In our tests it moved some heavy elements' by next to nothing, and Bi's in Bi₂Se₃ by over half."], "values": {"sites": {"Sn1": {"isomer_shift_mm_per_s": 1.75, "quadrupole_splitting_mm_per_s": 0.63, "Vzz_1e21_V_per_m2": -7.55, "asymmetry": 0, "Vzz_axis": "along c"}, "Sn2": {"isomer_shift_mm_per_s": 1.74, "quadrupole_splitting_mm_per_s": 0.55, "Vzz_1e21_V_per_m2": -6.63, "asymmetry": 0, "Vzz_axis": "along c"}, "Sn3": {"isomer_shift_mm_per_s": 1.71, "quadrupole_splitting_mm_per_s": -0.57, "Vzz_1e21_V_per_m2": 6.47, "asymmetry": 0.62, "Vzz_axis": "at right angles to c"}}, "mean_isomer_shift_mm_per_s": 1.73}, "structure": {"cell": {"a": 4.664, "c": 10.668}, "sites": [["Ba", "2g", 0, 0.5, 0.2428], ["Ni", "1a", 0, 0, 0], ["Ir", "1b", 0.5, 0.5, 0], ["Ir", "2g", 0, 0.5, 0.6282], ["Sn", "1c", 0.5, 0.5, 0.5], ["Sn", "1d", 0, 0, 0.5], ["Sn", "2g", 0, 0.5, 0.8827]], "relaxed_in": "r²SCAN", "starting_structure": "a calculated one from the Alexandria database"}, "ground_state": {"method": "r²SCAN", "program": "dft", "energy_above_hull_meV_per_atom": 55, "magnetic_order": "none"}, "notes_on_the_results": {"notes": ["By Löwdin's projections, Sn1's valence shell holds 1.37 s and 2.56 p electrons, of which the p orbital along the axis of Vzz holds 0.93 electrons, and the two across it 0.81 each on average; Sn2's valence shell holds 1.36 s and 2.56 p electrons, of which the p orbital along the axis of Vzz holds 0.93 electrons, and the two across it 0.82 each on average; Sn3's valence shell holds 1.38 s and 2.80 p electrons, of which the p orbital along the axis of Vzz holds 0.94 electrons, and the two across it 0.93 each on average. These counts move charge from anions to cations, so they compare only between sites with like neighbours, and to about 0.03 electron. In our tests an imbalance of under 0.2 electron followed the gradient poorly. In a few test crystals an s electron was worth about +3.6 mm/s of shift, and a p electron −0.4."]}, "run_times": {"this_property": ["r²SCAN single point with electric field gradients (10 atoms, 1,690 k-points): 38 s on 16 vCPUs (AMD EPYC).", "r²SCAN single point with electric field gradients (10 atoms, 784 k-points): 61 s on 4 vCPUs (AMD EPYC).", "r²SCAN single point (10 atoms, 384 k-points): 51 s on 4 vCPUs (AMD EPYC).", "Together these used 18 vCPU-minutes."]}}